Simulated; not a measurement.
{"formula": "Ba2YFe3O8", "space_group": "P4/mmm", "property": "effective masses", "method": {"name": "r²SCAN+U without spin–orbit coupling or phonons, as the bare bands' conductivity masses, averaged over each edge's carriers at 300 K", "program": "The DFT code and BoltzTraP2 26.3.1", "known_error": "We have no test on magnets or on bands as narrow as its electrons', whose masses depend strongly on the functional and the U, and whose real carriers often hop as small polarons."}, "notes": ["A carrier's mass is the harmonic mean over directions.", "The distance to the next band is the least at one k-point, among the states within 0.1 eV of the edge.", "The moments are held in their order, which a real crystal may have lost at 300 K. Another order, even of nearly the same energy, can halve or double a heavy mass.", "Values are capped at 50 mₑ. A heavier mass is only rough, and the interpolation's noise can make it far too light.", "These masses can depend strongly on the U, and with the same U two codes differed by a quarter in one of our tests. Real carriers in such a crystal may hop as small polarons, which are left out.", "The remaining notes are on the crystal's structure and ground state.", "In our tests on oxides, the gap in r²SCAN with a U missed measured ones by 0.5 eV on average, and was about as often too wide as too narrow.", "r²SCAN+U can choose the wrong magnetic order, or give one to a crystal that really has none."], "values": {"electron_mass_mₑ": 3.3, "electron_masses_by_direction_mₑ": {"in the ab plane": 2.3, "along c": 25}, "electron_density_of_states_mass_mₑ": 2.8, "effective_density_of_conduction_states_at_300_K_per_cm3": 1.2e+20, "distance_to_the_next_conduction_band_of_its_spin_eV": 0.2, "hole_mass_mₑ": 0.7, "hole_masses_by_direction_mₑ": {"in the ab plane": 0.46, "along c": "over 50"}, "hole_density_of_states_mass_mₑ": 2.2, "effective_density_of_valence_states_at_300_K_per_cm3": 8.5e+19, "distance_to_the_next_valence_band_of_its_spin_eV": 1.08}, "structure": {"cell": {"a": 3.924, "c": 11.836}, "sites": [["Ba", "2g", 0, 0, 0.3375], ["Y", "1a", 0, 0, 0], ["Fe", "1d", 0.5, 0.5, 0.5], ["Fe", "2h", 0.5, 0.5, 0.1599], ["O", "2e", 0, 0.5, 0.5], ["O", "2h", 0.5, 0.5, 0.3155], ["O", "4i", 0, 0.5, 0.1173]], "relaxed_in": "r²SCAN+U (U = 2.5 eV on Fe)", "starting_structure": "a calculated one from the Materials Project"}, "ground_state": {"method": "r²SCAN+U", "program": "dft", "energy_above_hull_meV_per_atom": 1, "magnetic_order": "antiferromagnetic"}, "notes_on_the_results": {"notes": ["Holes: 0.46 mₑ in the ab plane and over 73000 along c, with a harmonic mean of 0.70. Their density-of-states mass, with all bands and valleys, is 2.25 mₑ. At the edge's own wavevector, the next band of its spin lies 1.29 eV lower. Among the states within 0.1 eV of the edge, that vertical distance falls to about 1.08 eV.", "The magnetic cell is twice as large as the crystal's primitive cell. That folds the bands, so the next band can be the same one, brought from another wavevector."]}, "run_times": {"this_property": ["r²SCAN+U single point with band energies, 7 runs (28 atoms, 100 k-points, spin-polarised): from 18 s (bands at 1 k-point) to 2.4 min (bands at 320 k-points) on 16 vCPUs, summing to 8.7 min.", "BoltzTraP2, band interpolation and Boltzmann transport (28 atoms, 18 bands, 398 irreducible k-points): 11 s on 4 vCPUs (Intel Xeon).", "Together these used 2.3 vCPU-hours."]}}